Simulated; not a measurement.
{"formula": "Sc2TiO5", "space_group": "Cmcm", "property": "infrared spectrum", "method": {"name": "r²SCAN, from the harmonic vibrations at Γ and the Born charges", "program": "dft", "known_error": "In our tests of r²SCAN on 200 measured infrared and Raman lines of 41 crystals, half of the frequencies were within 1.6% and nine in ten within 7%, soft ones worst, but no intensity was compared with a measurement."}, "notes": ["By symmetry, the optical modes are 8Ag + 5B1g + 3B2g + 8B3g, seen in Raman spectra alone; 7B1u + 7B2u + 4B3u, seen in infrared spectra alone; and 3Au, seen in neither.", "Only a few kinds of bond are examined in naming a mode's motion, so it may also stretch others.", "The lines are at their harmonic, transverse frequencies. Stability away from Γ wasn't calculated. Intensities are areas, averaged over directions and for a mole of the formula as it's written. A relative one has the largest as 100, and is null where symmetry forbids the line. Brackets give the direction of the field that is absorbed. Only the main shares of the kinetic energy are given.", "The remaining notes are on the crystal's structure and ground state.", "In a wide-gap oxide of Ti, V, Nb, Ta, Mo or W, the gap in r²SCAN is typically 0 to 15% below the measured edge of absorption, by our tests."], "caution": "The crystal's structure or ground state is in some doubt; see the notes after the results.", "values": {"infrared_active_lines": 18, "strongest_line_cm-1": 405, "its_intensity_km_per_mol": 2391, "total_intensity_km_per_mol": 10974, "highest_polar_longitudinal_frequency_cm-1": 861, "lines": [{"frequency_cm-1": 102, "symmetry": "B1g", "relative_intensity": null, "raman_active": true, "kinetic_energy": "Ti 77%, O 20%"}, {"frequency_cm-1": 138, "symmetry": "B2g", "relative_intensity": null, "raman_active": true, "kinetic_energy": "O 98%"}, {"frequency_cm-1": 139, "symmetry": "B1u (∥ c)", "relative_intensity": 0, "raman_active": false, "kinetic_energy": "Sc 59%, O 40%"}, {"frequency_cm-1": 144, "symmetry": "B3u (∥ a)", "relative_intensity": 21, "raman_active": false, "kinetic_energy": "Ti 72%, Sc 19%", "motion": "stretches Ti–O"}, {"frequency_cm-1": 151, "symmetry": "Au", "relative_intensity": null, "raman_active": false, "kinetic_energy": "Sc 58%, O 42%"}, {"frequency_cm-1": 158, "symmetry": "Ag", "relative_intensity": null, "raman_active": true, "kinetic_energy": "Ti 55%, O 23%, Sc 22%"}, {"frequency_cm-1": 202, "symmetry": "B3g", "relative_intensity": null, "raman_active": true, "kinetic_energy": "Sc 79%"}, {"frequency_cm-1": 213, "symmetry": "B1g", "relative_intensity": null, "raman_active": true, "kinetic_energy": "O 67%, Sc 25%"}, {"frequency_cm-1": 219, "symmetry": "Au", "relative_intensity": null, "raman_active": false, "kinetic_energy": "O 75%, Sc 25%"}, {"frequency_cm-1": 223, "symmetry": "B1g", "relative_intensity": null, "raman_active": true, "kinetic_energy": "Sc 50%, O 35%"}, {"frequency_cm-1": 228, "symmetry": "B2u (∥ b)", "relative_intensity": 0, "raman_active": false, "kinetic_energy": "Sc 54%, O 43%"}, {"frequency_cm-1": 247, "symmetry": "B2g", "relative_intensity": null, "raman_active": true, "kinetic_energy": "Sc 90%"}, {"frequency_cm-1": 260, "symmetry": "B3u (∥ a)", "relative_intensity": 8, "raman_active": false, "kinetic_energy": "O 88%"}, {"frequency_cm-1": 266, "symmetry": "Ag", "relative_intensity": null, "raman_active": true, "kinetic_energy": "Sc 95%"}, {"frequency_cm-1": 266, "symmetry": "B1u (∥ c)", "relative_intensity": 73, "raman_active": false, "kinetic_energy": "O 71%, Sc 19%"}, {"frequency_cm-1": 267, "symmetry": "B3g", "relative_intensity": null, "raman_active": true, "kinetic_energy": "O 47%, Ti 41%"}, {"frequency_cm-1": 281, "symmetry": "B2u (∥ b)", "relative_intensity": 0, "raman_active": false, "kinetic_energy": "O 58%, Ti 24%, Sc 18%"}, {"frequency_cm-1": 326, "symmetry": "Ag", "relative_intensity": null, "raman_active": true, "kinetic_energy": "O 82%, Sc 18%"}, {"frequency_cm-1": 329, "symmetry": "B1u (∥ c)", "relative_intensity": 48, "raman_active": false, "kinetic_energy": "O 53%, Sc 44%"}, {"frequency_cm-1": 330, "symmetry": "B3g", "relative_intensity": null, "raman_active": true, "kinetic_energy": "O 53%, Sc 43%"}, {"frequency_cm-1": 357, "symmetry": "B2u (∥ b)", "relative_intensity": 24, "raman_active": false, "kinetic_energy": "Sc 47%, O 47%"}, {"frequency_cm-1": 372, "symmetry": "Ag", "relative_intensity": null, "raman_active": true, "kinetic_energy": "O 91%", "motion": "stretches Ti–O"}, {"frequency_cm-1": 384, "symmetry": "B1u (∥ c)", "relative_intensity": 22, "raman_active": false, "kinetic_energy": "Ti 46%, O 34%, Sc 20%", "motion": "stretches Ti–O"}, {"frequency_cm-1": 394, "symmetry": "B3g", "relative_intensity": null, "raman_active": true, "kinetic_energy": "O 57%, Sc 43%"}, {"frequency_cm-1": 405, "symmetry": "B3u (∥ a)", "relative_intensity": 100, "raman_active": false, "kinetic_energy": "O 76%, Sc 24%", "motion": "stretches Ti–O"}, {"frequency_cm-1": 410, "symmetry": "B1g", "relative_intensity": null, "raman_active": true, "kinetic_energy": "O 83%, Sc 17%", "motion": "stretches Ti–O"}, {"frequency_cm-1": 417, "symmetry": "B3g", "relative_intensity": null, "raman_active": true, "kinetic_energy": "O 74%, Sc 21%"}, {"frequency_cm-1": 423, "symmetry": "B2u (∥ b)", "relative_intensity": 8, "raman_active": false, "kinetic_energy": "O 69%, Ti 30%"}, {"frequency_cm-1": 438, "symmetry": "B1u (∥ c)", "relative_intensity": 6, "raman_active": false, "kinetic_energy": "O 87%"}, {"frequency_cm-1": 438, "symmetry": "Ag", "relative_intensity": null, "raman_active": true, "kinetic_energy": "O 71%, Sc 26%"}, {"frequency_cm-1": 444, "symmetry": "B2u (∥ b)", "relative_intensity": 74, "raman_active": false, "kinetic_energy": "O 69%, Sc 19%", "motion": "stretches Ti–O"}, {"frequency_cm-1": 451, "symmetry": "B3g", "relative_intensity": null, "raman_active": true, "kinetic_energy": "O 95%", "motion": "stretches Ti–O"}, {"frequency_cm-1": 456, "symmetry": "Ag", "relative_intensity": null, "raman_active": true, "kinetic_energy": "O 41%, Ti 31%, Sc 28%"}, {"frequency_cm-1": 497, "symmetry": "B1u (∥ c)", "relative_intensity": 2, "raman_active": false, "kinetic_energy": "O 83%"}, {"frequency_cm-1": 517, "symmetry": "B3g", "relative_intensity": null, "raman_active": true, "kinetic_energy": "O 86%"}, {"frequency_cm-1": 528, "symmetry": "Ag", "relative_intensity": null, "raman_active": true, "kinetic_energy": "O 91%"}, {"frequency_cm-1": 555, "symmetry": "Au", "relative_intensity": null, "raman_active": false, "kinetic_energy": "O 83%, Sc 17%"}, {"frequency_cm-1": 590, "symmetry": "B3u (∥ a)", "relative_intensity": 23, "raman_active": false, "kinetic_energy": "O 91%"}, {"frequency_cm-1": 599, "symmetry": "B2g", "relative_intensity": null, "raman_active": true, "kinetic_energy": "O 92%"}, {"frequency_cm-1": 605, "symmetry": "B2u (∥ b)", "relative_intensity": 5, "raman_active": false, "kinetic_energy": "O 87%"}, {"frequency_cm-1": 615, "symmetry": "B1u (∥ c)", "relative_intensity": 17, "raman_active": false, "kinetic_energy": "O 95%", "motion": "stretches Ti–O"}, {"frequency_cm-1": 625, "symmetry": "B1g", "relative_intensity": null, "raman_active": true, "kinetic_energy": "O 95%"}, {"frequency_cm-1": 746, "symmetry": "B2u (∥ b)", "relative_intensity": 28, "raman_active": false, "kinetic_energy": "O 90%", "motion": "stretches Ti–O"}, {"frequency_cm-1": 766, "symmetry": "Ag", "relative_intensity": null, "raman_active": true, "kinetic_energy": "O 96%", "motion": "stretches Ti–O"}, {"frequency_cm-1": 780, "symmetry": "B3g", "relative_intensity": null, "raman_active": true, "kinetic_energy": "O 79%, Ti 19%", "motion": "stretches Ti–O"}]}, "structure": {"cell": {"a": 3.872, "b": 10.256, "c": 10.063}, "sites": [["Sc", "8f", 0, 0.142, 0.0649], ["Ti", "4c", 0, 0.8222, 0.25], ["O", "4c", 0, 0.2634, 0.25], ["O", "8f", 0, 0.0488, 0.6205], ["O", "8f", 0, 0.2993, 0.5838]], "relaxed_in": "r²SCAN", "starting_structure": "a calculated one from the Open Quantum Materials Database"}, "ground_state": {"method": "r²SCAN", "program": "dft", "energy_above_hull_meV_per_atom": 7, "magnetic_order": "none"}, "notes_on_the_results": {"notes": ["The Born charges, as means over directions and each element's atoms, are 3.82 for Sc, 5.31 for Ti and −2.59 for O. A line's dipole needn't follow from the mean Born charges, since their principal values run from −4.55 to −0.93 for O.", "The remaining notes are on the crystal's structure and ground state.", "The crystal lies 7 meV per atom above another structure of this formula, one from the Materials Project in space group Cmc2_1."]}, "run_times": {"this_property": ["r²SCAN DFPT Γ-point phonons, permittivity and Born charges with their ground state (16 atoms, 48 k-points, further k-points of its own for the field's response): 39 s on 16 vCPUs (AMD EPYC)."]}}